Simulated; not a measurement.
{"formula": "MnS2", "space_group": "P-3m1", "property": "one free layer's structure and bands, and the energy to peel it off the crystal", "method": {"name": "r²SCAN+rVV10, with HSE06 for the gap that is marked so", "program": "dft", "known_error": "Layers with moments or a Hubbard U are all but untested against measurement, and in our tests of r²SCAN+rVV10 on others its exfoliation energies lay within the wide scatter of measurements for three crystals and 35% under the one measurement for a fourth, the gaps of 11 monolayers were on average a fifth narrower than tunnelling spectra give on a substrate (which itself narrows them), and the ionisation energies of three dichalcogenides were within 0.15 eV of the usual values on a substrate, so that with the narrow gaps their affinities came out 0.4 to 0.6 eV too large, while wide-gap BN's ionisation energy was 1.5 eV too small. Those tests were all without HSE06."}, "notes": ["The gap is called direct or indirect in the zone of the layer's magnetic cell.", "The layer's values leave out spin–orbit coupling.", "The free layer keeps the order of spins that it has within the crystal, and no other was tried.", "The crystal's spins or orbitals distort it. The bulk structure given here averages that out, but the layer keeps it, and its strain and contacts are counted from the distorted crystal.", "The shortest contact between the crystal's layers is S–S.", "The layer was relaxed with about 14 Å of vacuum between its images, keeping its symmetry, and wasn't tested for distortions or unstable vibrations. Its cell is converged to about 0.3% by its stress, with any steps made between relaxations in fixed cells.", "The space group and the ground state are the bulk crystal's, as are the sizes of the errors in the later notes, though their warnings about the method hold for the layer too.", "The remaining notes are on the crystal's structure and ground state.", "A non-collinear magnetic order, of which none was calculated, may be lower.", "Without a U, the gap in r²SCAN+rVV10 of a compound with moments on an open d shell can be several times too narrow.", "r²SCAN+rVV10 can choose the wrong magnetic order, or give one to a crystal that really has none."], "caution": "Some of these results are doubtful; see the notes after them.", "values": {"exfoliation_energy_meV_per_Å2": 19.5, "exfoliation_energy_meV_per_atom": 62, "layer_band_gap_eV": 0.61, "layer_gap_is_direct": true, "layer_valence_top_at": "Γ", "layer_conduction_bottom_at": "Γ", "layer_band_gap_hse06_eV": 0.96, "layer_ionisation_energy_eV": 5.93, "layer_electron_affinity_eV": 5.33, "layer_magnetic_order": "antiferromagnetic", "layer_thickness_between_outermost_nuclei_Å": 2.7, "layer_strain_when_freed_percent": {"least": -0.3, "greatest": -0.2}, "layer_spacing_in_the_crystal_Å": 5.68, "shortest_contact_between_layers_Å": 3.56}, "structure": {"free_layer": {"layer_group_in_its_standard_setting": "p2_1/m11", "cell": {"a": 3.339, "b": 11.476, "gamma": 90.0}, "columns": ["element", "x", "y", "height_Å", "moment_within_its_sphere_μB"], "atoms": [["Mn", 0.75, 0.1272, -0.007, -2.92], ["Mn", 0.75, 0.6272, -0.007, 2.92], ["Mn", 0.25, 0.3728, 0.007, 2.92], ["Mn", 0.25, 0.8728, 0.007, -2.92], ["S", 0.25, 0.2078, -1.351, 0.02], ["S", 0.25, 0.7078, -1.351, -0.02], ["S", 0.75, 0.4577, -1.299, -0.12], ["S", 0.75, 0.9577, -1.299, 0.12], ["S", 0.25, 0.0423, 1.299, 0.12], ["S", 0.25, 0.5423, 1.299, -0.12], ["S", 0.75, 0.2922, 1.351, -0.02], ["S", 0.75, 0.7922, 1.351, 0.02]], "relaxed_in": "r²SCAN+rVV10"}, "bulk_crystal": {"cell": {"a": 3.334, "c": 5.682}, "sites": [["Mn", "1a", 0, 0, 0], ["S", "2d", "1/3", "2/3", 0.2323]], "relaxed_in": "r²SCAN+rVV10", "starting_structure": "a calculated one from the Open Quantum Materials Database"}}, "ground_state": {"method": "r²SCAN+rVV10", "program": "dft", "energy_above_hull_meV_per_atom": 0, "magnetic_order": "antiferromagnetic", "kind_of_order_is_decided_in_this_method": false}, "notes_on_the_results": {"notes": ["Where the edges lie is less sure than the gap, since other valleys may come close.", "In HSE06, by the DFT code, at the same positions and without spin–orbit coupling, the layer's gap is 0.96 eV. The crystal's gap in HSE06 is 0.82 eV.", "The cell given is the layer's magnetic one, with 2 times the area of its chemical cell.", "The remaining notes are on the crystal's structure and ground state.", "In its magnetic order, a distortion strains the crystal by up to 0.5% and shifts atoms by up to 0.02 Å, which is averaged out in the structure that is given."]}, "run_times": {"this_property": ["r²SCAN+rVV10 single point, 11 runs (12 atoms, spin-polarised): from 7 s (27 k-points, cell with vacuum) to 12 s (189 k-points) on 16 vCPUs (AMD EPYC), summing to 1.7 min.", "r²SCAN+rVV10 relaxation in a fixed cell, 4 runs (12 atoms, 27 k-points, spin-polarised, cell with vacuum, 4 steps): 10 to 12 s each on 16 vCPUs (AMD EPYC), summing to 44 s.", "r²SCAN+rVV10 single point with band energies, 2 runs (12 atoms, 27 k-points, spin-polarised, cell with vacuum): 18 s (bands at 51 k-points) and 26 s (bands at 81 k-points) on 16 vCPUs (AMD EPYC).", "HSE06 single point with band energies, 4 runs (12 atoms, spin-polarised): from 22 s (10 k-points, bands at 4 k-points, cell with vacuum) to 46 s (36 k-points, bands at 10 k-points) on 16 vCPUs (AMD EPYC), summing to 2.2 min.", "PBEsol+U single point, 12 runs (12 atoms, spin-polarised): from 6 s (12 k-points) to 13 s (6 k-points, cell with vacuum) on 4 vCPUs (AMD EPYC), summing to 1.8 min.", "PBEsol+U search for the lowest filling of the orbitals, 2 runs (12 atoms, spin-polarised, light settings): 11 s (12 k-points) and 22 s (6 k-points, cell with vacuum) on 4 vCPUs (AMD EPYC).", "Together these used 95 vCPU-minutes."]}}